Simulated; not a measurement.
{"title": "First ligand exchange, on α-cristobalite SiO₂(101) with 4.9 single silanols per nm²: TaCl₅ binds at O–H and loses Cl as HCl", "sort": "first ligand exchange", "process": "Steps of this sort occur in a precursor's half-cycle of atomic layer deposition. These molecules and this surface are one of many combinations that were calculated for comparison, and need not be a working process.", "equation": "O–H* + TaCl₅ → O–TaCl₄* + HCl", "notation": "A star marks what is bound to the surface.", "surface": "α-cristobalite SiO₂(101) with 4.9 single silanols per nm²", "molecules": ["TaCl₅, tantalum pentachloride", "HCl, hydrogen chloride"], "series": [{"series": "on several surfaces: TaCl₅ binds at X–H and loses Cl as HCl", "what_changes": "the surface", "here": "α-cristobalite SiO₂(101) with 4.9 single silanols per nm²"}, {"series": "on α-cristobalite SiO₂(101) with 4.9 single silanols per nm²: MCl₅ binds at O–H and loses Cl as HCl", "what_changes": "the central atom M", "here": "Ta"}, {"series": "on α-cristobalite SiO₂(101) with 4.9 single silanols per nm²: TaL₅ binds at O–H and loses L as HL", "what_changes": "the ligand L", "here": "Cl"}], "method": {"slab": "The slab was cut from the bulk crystal, with two sheets of tetrahedra. Its lowest layers are held at the bulk's places, and their cut bonds are capped with H. Its top was annealed with the learned potential PET-MAD-S 1.6, and r²SCAN+rVV10 then chose among several forms. The cell has r²SCAN+rVV10's own lattice constants. For this record DFT relaxed all but the 40 held atoms of the slab's 112 (Si₃₂H₁₆O₆₄), in a periodic cell of 12.86 by 12.86 Å at 99° (1.63 nm²) that is 25 Å high.", "dft": "Plane-wave PAW DFT in our DFT code, with a cutoff of 540 eV (around which the plane waves fade out), the Γ point alone, Gaussian smearing of 0.01 eV and a dipole correction. Each gas is one molecule in a box, at the same cutoff. Structures were converged on r²SCAN+rVV10's own forces, to 0.03 eV/Å unless a doubt says otherwise, by our optimiser, in which a learned potential only chooses the next point. Each energy is then a single point with a search for lower electronic states, magnetic ones included. The values in HSE06-D3(BJ), rev-vdW-DF2, RPBE and ωB97M-V are such single points on r²SCAN+rVV10's structures, and not those methods' own minima or saddles. RPBE has no dispersion term, so can put a state that dispersion binds, as it does a large adsorbed molecule, far too high.", "search": "Paths were searched with the potential PET-MAD (PET-MAD-S 1.6, learned from r²SCAN without spin), with D3(BJ) added. From 16 choices of reacting atoms it relaxed 190 poses with the bonds half made, tried to climb from 32 of them to saddles, and drove the bonds from 20 other starts, and found 41 paths, repeats included. The choices were of these sorts: at an OH bonded to one Si, with that group's own hydrogen; at an OH bonded to one Si, with the proton of a neighbour, an OH bonded to one Si; at an OH bonded to one Si, with that group's own hydrogen, from a start that also touches an OH bonded to one Si. A second learned potential made 161 further searches for saddles and relaxed 200 poses of the adsorbed gas. 4 of the lowest paths were then tried in DFT. Each saddle has a negative curvature in DFT, and was followed down on both sides. A lower path, or another reaction altogether, may exist. Any barrier between the gas and the path's start wasn't searched for in DFT.", "zero_point_terms": "They are harmonic, from the vibrations of 12 atoms at and around the reacting bonds, with all the others held. Each is for r²SCAN+rVV10's own states, and needn't suit a method whose value is between others.", "warnings": "The optimiser's points go through the program's interface for dynamics, which can warn of a trajectory's energy whenever the search jumps to an unrelated structure. A real change of electronic state at a given structure shows against its single point, and is then listed as a doubt."}, "known_errors": ["This sort of step missed our check against measurements. Against 4 measured apparent activation energies, of silanes with silica's OH and of water with Al–CH₃, with zero-point terms added, r²SCAN+rVV10 was off by 0.27 eV on average (31% of their mean size), and too low in 2. On the same structures the error was 0.26 eV (30%) in HSE06-D3(BJ), 0.28 eV (33%) in rev-vdW-DF2, 0.48 eV (56%) in RPBE. Of 5 differences over 0.3 eV between those cases, r²SCAN+rVV10 had the right sign in 3, and was off by 0.45 eV (55%) on average. One reference was measured in supercritical CO₂, and one is our slope through two measured rates. No barrier of a metal precursor, or on a nitride, was checked. As a rough test of energies, one molecule's ligand exchanges in r²SCAN+rVV10 released this share of a whole cycle's measured heat, which includes the film's condensation: 72% for Al₂O₃.", "In 97 random steps of this kind, searched with one potential, a second search with twice the tries found a path more than 0.1 eV lower, or one with no barrier, in 16, where barriers averaged 0.9 eV. Three slower ones hadn't ended, and neither search can find a mechanism that wasn't among its routes.", "On our structures, mostly of non-metals, VASP's single points repeated 133 of r²SCAN+rVV10's barriers to 0.008 eV on average (1% of their mean size), and 159 reaction energies to 0.012 eV (1%). A finer k-mesh moved such values by under 0.01 eV on average (under 1%), and by 0.17 eV at most.", "Energies are electronic ones, extrapolated to no smearing, with no zero-point, thermal or entropy terms and no spin–orbit coupling. They hold for this slab and coverage, and the slab's size wasn't varied for this case."], "reacting_bonds": {"site_and_mechanism": "at an OH bonded to one Si, with the proton of a neighbour, an OH bonded to one Si", "bonds_to_form": ["H109–Cl114", "Ta113–O98"], "bonds_to_break": ["O105–H109"], "pairs_that_the_search_drew_together": ["H102–O105"], "bonds_free_to_break_or_stay": ["Ta113–Cl114", "O98–H102"]}, "outcome": "Two saddles were found on the path. The path's largest rise is from intermediate 1 to the products apart.", "values": [{"quantity": "barrier", "definition": "The energy of saddle 1 less that of the path's start. It's the path's largest rise from a minimum to a later saddle.", "eV": {"r²SCAN+rVV10": 0.46, "HSE06-D3(BJ)": 0.46, "rev-vdW-DF2": 0.45, "RPBE": 0.58, "ωB97M-V": 0.46}, "agreement": "The slab's 4 methods with dispersion span 0.01 eV, or 2% of r²SCAN+rVV10's value.", "zero_point_term_to_add_eV": {"r²SCAN+rVV10": -0.03}}, {"quantity": "saddle's energy from the gas", "definition": "The energy of saddle 1 less that of the reactants apart. It's negative where the saddle lies below the gas's level.", "eV": {"r²SCAN+rVV10": -0.69, "HSE06-D3(BJ)": -0.75, "rev-vdW-DF2": -0.48, "RPBE": 0.77, "ωB97M-V": -0.74}, "agreement": "The slab's 4 methods with dispersion agree on the sign, and span 0.27 eV, or 39% of r²SCAN+rVV10's value. RPBE, without dispersion, has the opposite sign to r²SCAN+rVV10.", "zero_point_term_to_add_eV": {"r²SCAN+rVV10": 0.01}}, {"quantity": "reverse barrier, out of an earlier well", "definition": "The energy of saddle 1 less that of intermediate 1. It's the largest such rise on the way back from the path's end. Intermediate 1 comes before the step's own change is complete, and from the path's end back to it the largest rise is only 0.01 eV in r²SCAN+rVV10.", "eV": {"r²SCAN+rVV10": 0.48, "HSE06-D3(BJ)": 0.53, "rev-vdW-DF2": 0.48, "RPBE": 0.56, "ωB97M-V": 0.42}, "agreement": "The slab's 4 methods with dispersion span 0.11 eV, or 23% of r²SCAN+rVV10's value.", "zero_point_term_to_add_eV": {"r²SCAN+rVV10": 0.02}}, {"quantity": "largest rise", "definition": "Each method's own largest rise from one state to a later one, between the reactants and the products, among the states that it calculated. In r²SCAN+rVV10 it's from intermediate 1 to the products apart.", "eV": {"r²SCAN+rVV10": 0.64, "HSE06-D3(BJ)": 0.56, "rev-vdW-DF2": 0.5, "RPBE": 0.77, "ωB97M-V": 0.57}, "agreement": "The slab's 4 methods with dispersion span 0.14 eV, or 22% of r²SCAN+rVV10's value.", "zero_point_term_to_add_eV": {"r²SCAN+rVV10": -0.11}}, {"quantity": "adsorption energy", "definition": "The energy of the path's start less that of the reactants apart. It's negative where the gas binds, before it reacts. Only places near the reacting sites were searched.", "eV": {"r²SCAN+rVV10": -1.15, "HSE06-D3(BJ)": -1.22, "rev-vdW-DF2": -0.94, "RPBE": 0.19, "ωB97M-V": -1.2}, "agreement": "The slab's 4 methods with dispersion agree on the sign, and span 0.28 eV, or 24% of r²SCAN+rVV10's value. RPBE, without dispersion, has the opposite sign to r²SCAN+rVV10.", "zero_point_term_to_add_eV": {"r²SCAN+rVV10": 0.03}}, {"quantity": "reaction energy", "definition": "The energy of the products apart less that of the reactants apart. It's negative where the step releases energy. The surface after was relaxed from this path's end, and may not be in its lowest form.", "eV": {"r²SCAN+rVV10": -0.53, "HSE06-D3(BJ)": -0.73, "rev-vdW-DF2": -0.46, "RPBE": 0.04, "ωB97M-V": -0.63}, "agreement": "The slab's 4 methods with dispersion agree on the sign, and span 0.27 eV, or 51% of r²SCAN+rVV10's value. RPBE, without dispersion, has the opposite sign to r²SCAN+rVV10.", "zero_point_term_to_add_eV": {"r²SCAN+rVV10": -0.13}}, {"quantity": "reaction energy to the lowest product found", "definition": "The same equation's energy, to the lowest product of a separate search over sites and conformers, which a learned potential proposed and DFT relaxed. No path to that product was calculated. This case's series take this value. Its route or site, before it relaxed: at an OH bonded to one Si, with that group's own hydrogen, from a start that also touches an OH bonded to one Si. In it O98 is bonded to Si74 and Ta113; O105 is bonded to H109, Si81 and Ta113; Ta113 is bonded to O98, Cl114, Cl118, O105, Cl117 and Cl116. It's the lower of the two in r²SCAN+rVV10, but in RPBE the product of the plain reaction energy lies lower.", "eV": {"r²SCAN+rVV10": -0.64, "HSE06-D3(BJ)": -0.71, "rev-vdW-DF2": -0.49, "RPBE": 0.38, "ωB97M-V": -0.75}, "agreement": "The slab's 4 methods with dispersion agree on the sign, and span 0.26 eV, or 41% of r²SCAN+rVV10's value. RPBE, without dispersion, has the opposite sign to r²SCAN+rVV10."}, {"quantity": "reaction energy before anything leaves", "definition": "The energy of the path's end less that of the reactants apart.", "eV": {"r²SCAN+rVV10": -1.05, "HSE06-D3(BJ)": -1.14, "rev-vdW-DF2": -0.88, "RPBE": 0.3, "ωB97M-V": -1.06}, "agreement": "The slab's 4 methods with dispersion agree on the sign, and span 0.26 eV, or 25% of r²SCAN+rVV10's value. RPBE, without dispersion, has the opposite sign to r²SCAN+rVV10.", "zero_point_term_to_add_eV": {"r²SCAN+rVV10": -0.06}}, {"quantity": "desorption energy of what leaves", "definition": "The energy of the products apart less that of the path's end. It includes the surface's relaxation afterwards, and no barrier to it was searched for.", "eV": {"r²SCAN+rVV10": 0.52, "HSE06-D3(BJ)": 0.41, "rev-vdW-DF2": 0.42, "RPBE": -0.27, "ωB97M-V": 0.42}, "agreement": "The slab's 4 methods with dispersion agree on the sign, and span 0.11 eV, or 21% of r²SCAN+rVV10's value. RPBE, without dispersion, has the opposite sign to r²SCAN+rVV10.", "zero_point_term_to_add_eV": {"r²SCAN+rVV10": -0.07}}], "rate_constants": {"about": "log₁₀ of rates in s⁻¹ over one saddle at one site, by harmonic transition-state theory. Each takes its method's energies, and r²SCAN+rVV10's quantum vibrations of the atoms that the zero-point terms cover, with those under 50 cm⁻¹ raised to that. The spread is that of the methods with dispersion. It isn't the whole error, since tunnelling, other paths, anharmonic motion and the other atoms' entropy are left out. None is given where a barrier is too low for the theory, or from a molecule that the method binds by under 3kT. They haven't been checked against measurements, and aren't rates of growth or etching.", "tables": [{"of": "From the gas over saddle 1. It's for a free site and an ideal gas at 1 Torr, and holds while adsorbed molecules mostly desorb again. None is given where they would mostly fill the site. The products lie above this saddle, so the whole step can be far slower.", "rates": [{"celsius": 200, "log10_per_second": {"r²SCAN+rVV10": null, "HSE06-D3(BJ)": null, "rev-vdW-DF2": 4.1, "RPBE": -9.2, "ωB97M-V": null}}, {"celsius": 300, "log10_per_second": {"r²SCAN+rVV10": null, "HSE06-D3(BJ)": null, "rev-vdW-DF2": 3.4, "RPBE": -7.7, "ωB97M-V": null}}, {"celsius": 400, "log10_per_second": {"r²SCAN+rVV10": null, "HSE06-D3(BJ)": null, "rev-vdW-DF2": 2.8, "RPBE": -6.6, "ωB97M-V": null}}]}, {"of": "From the path's start over saddle 1. The molecule can desorb instead, so this doesn't rank gases by how readily they react. The products lie above this saddle, so the whole step can be far slower.", "rates": [{"celsius": 100, "log10_per_second": {"r²SCAN+rVV10": 6.6, "HSE06-D3(BJ)": 6.4, "rev-vdW-DF2": 6.6, "RPBE": null, "ωB97M-V": 6.5}, "spread_in_decades": 0.2}, {"celsius": 200, "log10_per_second": {"r²SCAN+rVV10": 7.8, "HSE06-D3(BJ)": 7.7, "rev-vdW-DF2": 7.8, "RPBE": null, "ωB97M-V": 7.8}, "spread_in_decades": 0.1}, {"celsius": 300, "log10_per_second": {"r²SCAN+rVV10": 8.6, "HSE06-D3(BJ)": 8.5, "rev-vdW-DF2": 8.6, "RPBE": null, "ωB97M-V": 8.6}, "spread_in_decades": 0.1}, {"celsius": 400, "log10_per_second": {"r²SCAN+rVV10": 9.1, "HSE06-D3(BJ)": 9.1, "rev-vdW-DF2": 9.2, "RPBE": null, "ωB97M-V": 9.1}, "spread_in_decades": 0.1}]}, {"of": "Backwards from intermediate 1 over saddle 1.", "rates": [{"celsius": 100, "log10_per_second": {"r²SCAN+rVV10": 5.7, "HSE06-D3(BJ)": 5.1, "rev-vdW-DF2": 5.8, "RPBE": null, "ωB97M-V": 6.6}, "spread_in_decades": 1.5}, {"celsius": 200, "log10_per_second": {"r²SCAN+rVV10": 7.2, "HSE06-D3(BJ)": 6.7, "rev-vdW-DF2": 7.2, "RPBE": null, "ωB97M-V": 7.9}, "spread_in_decades": 1.2}, {"celsius": 300, "log10_per_second": {"r²SCAN+rVV10": 8.2, "HSE06-D3(BJ)": 7.8, "rev-vdW-DF2": 8.2, "RPBE": null, "ωB97M-V": 8.7}, "spread_in_decades": 0.9}, {"celsius": 400, "log10_per_second": {"r²SCAN+rVV10": 8.9, "HSE06-D3(BJ)": 8.5, "rev-vdW-DF2": 8.9, "RPBE": null, "ωB97M-V": 9.3}, "spread_in_decades": 0.8}]}]}, "states": {"about": "All of these are r²SCAN+rVV10's, unless a key names another method. An atom's number is its place in the cell, and a bonded neighbour is any atom within about 1.3 times the sum of the covalent radii, which at a saddle can be a mere contact. Energies count from the surface before the step, with any arriving gas far away. An imaginary wavenumber is from DFT's curvature along a direction that the optimiser's model gave, so its size is a lower limit. Stiff vibrations are the harmonic ones above 1300 cm⁻¹, of the atoms around the reacting bonds alone. A slab's gap and edges are those of the whole thin slab at its k-points, surface states and underside included, so they aren't the material's own. Where a molecule has no bound empty level, its LUMO is a state of its box. The dipole is the whole cell's, and is positive where its positive end is on top.", "in_order": [{"state": "the surface before the step", "is": "a minimum", "lengths_Å": {"O105–H109": 0.96, "H102–O105": 2.3, "O98–H102": 0.97}, "stiff_vibrations_per_cm": [3731, 3804], "bonded_neighbours_Å": {"O98": "H102 0.97, Si74 1.63", "H102": "O98 0.97", "O105": "H109 0.96, Si81 1.63", "H109": "O105 0.96"}, "bader_charges_e": {"O98": -1.46, "H102": 0.62, "O105": -1.45, "H109": 0.62}, "gap_eV": {"r²SCAN+rVV10": 6.72, "HSE06-D3(BJ)": 7.77}, "band_edges_from_the_vacuum_eV": {"r²SCAN+rVV10": {"highest_filled": -8.31, "lowest_empty": -1.59}, "HSE06-D3(BJ)": {"highest_filled": -9.17, "lowest_empty": -1.4}}, "dipole_e_Å": -0.08}, {"state": "the arriving gas", "is": "a molecule of TaCl₅", "lengths_Å": {"Ta113–Cl114": 2.27}, "bonded_neighbours_Å": {"Ta113": "Cl114 2.27, Cl116 2.27, Cl115 2.27, Cl118 2.32, Cl117 2.32", "Cl114": "Ta113 2.27"}, "bader_charges_e": {"Ta113": 2.56, "Cl114": -0.5}, "homo_lumo_gap_eV": {"r²SCAN+rVV10": 3.79, "HSE06-D3(BJ)": 4.69}}, {"state": "the path's start", "is": "a minimum", "energy_eV": -1.15, "lengths_Å": {"H109–Cl114": 2.97, "Ta113–O98": 2.27, "O105–H109": 0.96, "H102–O105": 1.93, "Ta113–Cl114": 2.33, "O98–H102": 0.99}, "stiff_vibrations_per_cm": [3324, 3799], "bonded_neighbours_Å": {"O98": "H102 0.99, Si74 1.68, Ta113 2.27", "H102": "O98 0.99", "O105": "H109 0.96, Si81 1.63", "H109": "O105 0.96", "Ta113": "Cl115 2.26, Cl117 2.32, Cl114 2.33, Cl116 2.33, Cl118 2.36, O98 2.27", "Cl114": "Ta113 2.33"}, "bader_charges_e": {"O98": -1.46, "H102": 0.65, "O105": -1.45, "H109": 0.63, "Ta113": 2.65, "Cl114": -0.54, "sum over the atoms from the gas": -0.04}, "gap_eV": {"r²SCAN+rVV10": 3.53, "HSE06-D3(BJ)": 4.43}, "dipole_e_Å": -0.32}, {"state": "saddle 1", "is": "a saddle", "energy_eV": -0.69, "lengths_Å": {"H109–Cl114": 2.63, "Ta113–O98": 2.03, "O105–H109": 0.98, "H102–O105": 1.02, "Ta113–Cl114": 2.37, "O98–H102": 1.73}, "angles_deg": {"O105–H109–Cl114": 108, "Ta113–Cl114–H109": 104, "Cl114–Ta113–O98": 87, "H102–O98–Ta113": 101}, "imaginary_wavenumber_per_cm": 71, "stiff_vibrations_per_cm": [1637, 2755, 3514], "bonded_neighbours_Å": {"O98": "Si74 1.63, Ta113 2.03", "H102": "O105 1.02", "O105": "H109 0.98, H102 1.02, Si81 1.75", "H109": "O105 0.98", "Ta113": "O98 2.03, Cl115 2.30, Cl117 2.33, Cl116 2.35, Cl114 2.37, Cl118 2.40", "Cl114": "Ta113 2.37"}, "bader_charges_e": {"O98": -1.5, "H102": 0.68, "O105": -1.38, "H109": 0.68, "Ta113": 2.72, "Cl114": -0.59}, "gap_eV": {"r²SCAN+rVV10": 3.56, "HSE06-D3(BJ)": 4.46}, "dipole_e_Å": -0.7}, {"state": "intermediate 1", "is": "a minimum", "energy_eV": -1.18, "lengths_Å": {"H109–Cl114": 2.23, "Ta113–O98": 1.92, "O105–H109": 0.99, "H102–O105": 1.06, "Ta113–Cl114": 2.39, "O98–H102": 3.19}, "stiff_vibrations_per_cm": [1585, 2139, 3319], "bonded_neighbours_Å": {"O98": "Si74 1.62, Ta113 1.92", "H102": "O105 1.06", "O105": "H109 0.99, H102 1.06, Si81 1.72", "H109": "O105 0.99", "Ta113": "O98 1.92, Cl117 2.29, Cl115 2.32, Cl116 2.34, Cl114 2.39, Cl118 2.58", "Cl114": "Ta113 2.39"}, "bader_charges_e": {"O98": -1.44, "H102": 0.62, "O105": -1.39, "H109": 0.67, "Ta113": 2.73, "Cl114": -0.59}, "gap_eV": {"r²SCAN+rVV10": 3.5, "HSE06-D3(BJ)": 4.41}, "dipole_e_Å": -0.63}, {"state": "saddle 2", "is": "a saddle", "energy_eV": -1.05, "lengths_Å": {"H109–Cl114": 1.46, "Ta113–O98": 1.9, "O105–H109": 1.34, "H102–O105": 0.98, "Ta113–Cl114": 2.61, "O98–H102": 3.53}, "angles_deg": {"O105–H109–Cl114": 166, "Ta113–Cl114–H109": 101, "Cl114–Ta113–O98": 82, "H102–O98–Ta113": 80}, "imaginary_wavenumber_per_cm": 106, "stiff_vibrations_per_cm": [1337, 3508], "bonded_neighbours_Å": {"O98": "Si74 1.63, Ta113 1.90", "H102": "O105 0.98", "O105": "H102 0.98, Si81 1.67", "H109": "Cl114 1.46", "Ta113": "O98 1.90, Cl116 2.28, Cl117 2.31, Cl115 2.32, Cl118 2.45, Cl114 2.61", "Cl114": "H109 1.46, Ta113 2.61"}, "bader_charges_e": {"O98": -1.42, "H102": 0.63, "O105": -1.39, "H109": 0.52, "Ta113": 2.72, "Cl114": -0.5}, "gap_eV": {"r²SCAN+rVV10": 3.52, "HSE06-D3(BJ)": 4.44}, "dipole_e_Å": -0.43}, {"state": "the path's end", "is": "a minimum", "energy_eV": -1.05, "lengths_Å": {"H109–Cl114": 1.36, "Ta113–O98": 1.9, "O105–H109": 1.58, "H102–O105": 0.97, "Ta113–Cl114": 2.69, "O98–H102": 3.58}, "stiff_vibrations_per_cm": [1966, 3653], "bonded_neighbours_Å": {"O98": "Si74 1.63, Ta113 1.90", "H102": "O105 0.97", "O105": "H102 0.97, Si81 1.65", "H109": "Cl114 1.36", "Ta113": "O98 1.90, Cl116 2.27, Cl117 2.31, Cl115 2.32, Cl118 2.42, Cl114 2.69", "Cl114": "H109 1.36, Ta113 2.69"}, "bader_charges_e": {"O98": -1.41, "H102": 0.62, "O105": -1.41, "H109": 0.46, "Ta113": 2.71, "Cl114": -0.42}, "gap_eV": {"r²SCAN+rVV10": 3.51, "HSE06-D3(BJ)": 4.43}, "dipole_e_Å": -0.34}, {"state": "the surface after the step", "is": "a minimum", "lengths_Å": {"Ta113–O98": 1.83, "H102–O105": 0.96, "O98–H102": 3.45}, "stiff_vibrations_per_cm": [3748], "bonded_neighbours_Å": {"O98": "Si74 1.66, Ta113 1.83", "H102": "O105 0.96", "O105": "H102 0.96, Si81 1.62", "Ta113": "O98 1.83, Cl115 2.28, Cl116 2.28, Cl117 2.30, Cl118 2.41"}, "bader_charges_e": {"O98": -1.35, "H102": 0.62, "O105": -1.46, "Ta113": 2.69}, "gap_eV": {"r²SCAN+rVV10": 3.61, "HSE06-D3(BJ)": 4.63}, "band_edges_from_the_vacuum_eV": {"r²SCAN+rVV10": {"highest_filled": -8.14, "lowest_empty": -4.53}, "HSE06-D3(BJ)": {"highest_filled": -8.86, "lowest_empty": -4.24}}, "dipole_e_Å": -0.08}, {"state": "the leaving gas", "is": "a molecule of HCl", "lengths_Å": {"H109–Cl114": 1.28}, "stiff_vibrations_per_cm": [2971], "bonded_neighbours_Å": {"H109": "Cl114 1.28", "Cl114": "H109 1.28"}, "bader_charges_e": {"H109": 0.29, "Cl114": -0.29}, "homo_lumo_gap_eV": {"r²SCAN+rVV10": 7.77, "HSE06-D3(BJ)": 8.29}}]}, "structures": {"about": "Positions in Å of the reacting groups and the atoms that hold them, with the vacuum along +z. The slab is periodic in its plane, so two bonded atoms may be printed a cell apart. The minima and saddles are r²SCAN+rVV10's.", "the path's start": "Si74 1.25 10.62 12.39; Si81 5.01 12.32 12.72; O98 1.65 11.15 13.93; H102 2.61 11.34 14.02; O105 4.52 11.58 14.09; H109 4.93 10.77 14.39; Ta113 0.93 10.79 16.06; Cl114 2.91 9.57 16.21; Cl115 0.31 10.52 18.21; Cl116 -0.90 12.08 15.42; Cl117 -0.15 8.92 15.19; Cl118 2.16 12.77 16.38", "saddle 1": "Si74 1.28 10.63 12.44; Si81 5.02 12.30 12.58; O98 1.74 11.16 13.91; H102 3.44 11.45 14.09; O105 4.46 11.47 14.01; H109 4.76 10.56 14.25; Ta113 1.17 10.90 15.83; Cl114 3.15 9.63 16.11; Cl115 0.69 10.71 18.07; Cl116 -0.76 12.18 15.43; Cl117 0.00 8.97 15.23; Cl118 2.43 12.91 16.19", "saddle 2": "Si74 1.20 10.58 12.35; Si81 5.09 12.30 12.74; O98 1.28 11.21 13.85; H102 4.47 12.31 14.90; O105 4.85 11.67 14.27; H109 4.13 10.61 14.69; Ta113 1.10 11.00 15.73; Cl114 3.31 9.65 15.43; Cl115 1.39 10.50 17.97; Cl116 -0.74 12.32 15.97; Cl117 -0.01 9.00 15.38; Cl118 2.62 12.89 16.02", "the path's end": "Si74 1.19 10.58 12.35; Si81 5.09 12.30 12.76; O98 1.25 11.19 13.86; H102 4.51 12.23 14.92; O105 4.85 11.61 14.24; H109 4.00 10.38 14.76; Ta113 0.98 10.99 15.73; Cl114 3.23 9.54 15.49; Cl115 1.24 10.44 17.97; Cl116 -0.86 12.30 15.93; Cl117 -0.11 8.99 15.34; Cl118 2.54 12.81 16.07"}, "run_times": ["search for the step's paths with the learned potential PET-MAD and D3(BJ) (118 atoms): 3,270 s on 16 vCPUs (AMD EPYC).", "first guesses at the step's saddles with the learned potential PET-MAD and D3(BJ) (118 atoms): 343 s on 16 vCPUs (AMD EPYC).", "searches for saddles and their ends with a learned potential, and not DFT, 3 runs (118 atoms): 22 to 238 s each on one shared H100.", "turning groups about their bonds, with no energies: 2 s on 4 vCPUs (AMD EPYC).", "relaxations with a learned potential, and not DFT, 2 runs (116 to 118 atoms): 26 to 34 s each on one shared H100.", "checks of the proposed structures with the learned potential PET-MAD and D3(BJ), 2 runs (118 atoms): 45 to 473 s each on 8 vCPUs (AMD EPYC).", "r²SCAN+rVV10 relaxation in our DFT code, with the learned potential PET-MAD choosing the steps, 10 runs (112 to 118 atoms): 32 to 98 s each on 16 vCPUs (AMD EPYC, Intel Xeon).", "r²SCAN+rVV10 single point in our DFT code, with a search for lower electronic states, 15 runs (112 to 118 atoms): 43 to 133 s each on 16 vCPUs (AMD EPYC, Intel Xeon).", "r²SCAN+rVV10 relaxation of a molecule in our DFT code, with the learned potential PET-MAD choosing the steps, 2 runs (2 to 6 atoms): 14 to 15 s each on 8 vCPUs (AMD EPYC).", "r²SCAN+rVV10 single point of a molecule in our DFT code, with a search for lower electronic states, 2 runs (2 to 6 atoms): 14 to 27 s each on 8 vCPUs (AMD EPYC).", "r²SCAN+rVV10 search for saddles and their ends in our DFT code, with the learned potential PET-MAD choosing the steps, 3 runs (118 atoms): 510 to 1,199 s each on 16 vCPUs (AMD EPYC, Intel Xeon).", "search for the lowest product with the learned potential PET-MAD and D3(BJ) (118 atoms): 297 s on 16 vCPUs (Intel Xeon).", "rev-vdW-DF2 single point in our DFT code, with a search for lower electronic states, 2 runs (112 to 116 atoms): 30 to 54 s each on 16 vCPUs (AMD EPYC).", "RPBE single point in our DFT code, with a search for lower electronic states, 2 runs (112 to 116 atoms): 18 to 27 s each on 16 vCPUs (AMD EPYC).", "HSE06-D3(BJ) single point in our DFT code, with a search for lower electronic states, 2 runs (112 to 116 atoms): 16 s each on one H200.", "ωB97M-V single point in our DFT code, with a search for lower electronic states, 2 runs (112 to 116 atoms): 26 to 30 s each on one H200.", "rev-vdW-DF2 single point of a molecule in our DFT code, with a search for lower electronic states, 2 runs (2 to 6 atoms): 11 to 38 s each on 8 vCPUs (AMD EPYC, Intel Xeon).", "RPBE single point of a molecule in our DFT code, with a search for lower electronic states, 2 runs (2 to 6 atoms): 7 to 23 s each on 8 vCPUs (AMD EPYC, Intel Xeon).", "HSE06-D3(BJ) single point of a molecule in our DFT code, with a search for lower electronic states, 2 runs (2 to 6 atoms): 13 to 58 s each on 8 vCPUs (AMD EPYC, Intel Xeon).", "ωB97M-V single point of a molecule in our DFT code, with a search for lower electronic states, 2 runs (2 to 6 atoms): 25 to 98 s each on 8 vCPUs (AMD EPYC, Intel Xeon).", "rev-vdW-DF2 single points on 6 structures in our DFT code, with a search for lower electronic states (118 atoms): 314 s on 16 vCPUs (AMD EPYC).", "RPBE single points on 6 structures in our DFT code, with a search for lower electronic states (118 atoms): 246 s on 16 vCPUs (AMD EPYC).", "HSE06-D3(BJ) single points on 6 structures in our DFT code, with a search for lower electronic states (118 atoms): 78 s on one H200.", "ωB97M-V single points on 6 structures in our DFT code, with a search for lower electronic states (118 atoms): 176 s on one H200.", "r²SCAN+rVV10 force constants by finite differences in our DFT code, 7 runs (112 to 118 atoms): 316 to 854 s each on 16 vCPUs (AMD EPYC).", "r²SCAN+rVV10 force constants by finite differences in our DFT code, 2 runs (2 to 6 atoms): 29 to 253 s each on 8 vCPUs (AMD EPYC, Intel Xeon)."]}